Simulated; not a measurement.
{"formula": "Ba2YCu4O8", "space_group": "Cmmm", "property": "the elastic constants, and the bulk, shear and Young's moduli", "method": {"name": "small strains, starting from the crystal as relaxed in PBEsol", "program": "our DFT code", "run_in": "PBEsol", "as_run": ["Our DFT code strained the relaxed crystal, in PBEsol."], "by_quantity": ["bulk modulus: PBEsol, Hill's mean"], "in_general": "The cell is strained slightly along each independent direction, its atoms are relaxed, and the elastic constants are read from the stresses, in the ground state's own method and magnetic order. The moduli are Hill's means for a dense polycrystal at 0 K. They say how a perfect crystal gives at first, and nothing of when it yields or breaks. Our DFT code, VASP or ABINIT gives the forces and stresses, and our own scripts fit the constants to them. Outside our DFT code they also relax the atoms, and they correct VASP's stress for its cutoff."}, "notes": ["Our DFT code strained the relaxed crystal, in PBEsol."], "caution": "Some of these results are doubtful; see the notes after them.", "values": {"bulk_modulus_in_GPa": 122, "shear_modulus_in_GPa": 47, "Young's_modulus_in_GPa": 125}, "structure": {"cell": {"a": 3.836, "b": 26.833, "c": 3.832}, "sites": [["Ba", "4i", 0, 0.1353, 0], ["Y", "2a", 0, 0, 0], ["Cu", "4j", 0, 0.2877, 0.5], ["Cu", "4j", 0, 0.438, 0.5], ["O", "4i", 0, 0.447, 0], ["O", "4j", 0, 0.0525, 0.5], ["O", "4j", 0, 0.2179, 0.5], ["O", "4j", 0, 0.3556, 0.5]], "relaxed_in": "PBEsol", "starting_structure": "a measured one from the Crystallography Open Database"}, "notes_on_the_results": {"notes": ["Elastic constants in GPa (atoms relaxed under strains of about 2%, x along a and y in the plane of a and b): C₁₁ = 278, C₁₂ = 86.4, C₁₃ = 116, C₂₂ = 160, C₂₃ = 59.8, C₃₃ = 191, C₄₄ = 16.7, C₅₅ = 76.3, C₆₆ = 55.9.", "A polycrystal, by Hill's mean: bulk modulus 122 GPa, shear modulus 47.1 GPa, Young's modulus 125 GPa, Poisson's ratio 0.33. The crystal is so anisotropic that the mean is only a rough guide, since Reuss's and Voigt's bounds put the shear modulus between 39.8 and 54.3 GPa.", "A strain moves atoms by up to 0.11 Å, so a constant may depend on the strain's size."]}, "run_times": {"this_calculation": ["Our DFT code, PBEsol relaxation in a fixed cell for the elastic constants, 15 runs (15 atoms, 15×15×15 k-mesh): from 3.0 min (6 steps) to 8.3 min (9 steps) on 16 vCPUs, summing to 94 min.", "Our DFT code, PBEsol single point for the elastic constants (15 atoms, 15×15×15 k-mesh): 46 s on 16 vCPUs (AMD EPYC).", "Together these used 25 vCPU-hours."]}}